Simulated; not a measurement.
{"formula": "Na2Mg(SO3)2·2H2O", "space_group": "P-1", "property": "dielectric response", "method": {"name": "r²SCAN perturbation theory for the field, and r²SCAN+rVV10 finite displacements for the vibrations, at 0 K", "program": "dft"}, "notes": ["Harmonic stretches of bonds to H lie several per cent above the real ones.", "Any group that turns in the real crystal, and would add to the static permittivity, is held here in one orientation.", "The indices and the reflectance, at normal incidence, hold well below the gap and above the vibrations, and the polarisability is by Clausius and Mossotti's relation. A single permittivity is a mean over directions, and the single index and the reflectance follow from the mean electronic permittivity. The principal indices are listed lowest first, and the birefringence is their spread.", "Tensors have x along a and y in the plane of a and b, and a Born tensor is that of the atom at its site's listed position, with a row for each direction of the field. An element's sites are numbered in the structure's order.", "The listed frequencies are harmonic, at Γ and transverse, with each degenerate set given once. Stability away from Γ wasn't calculated.", "The remaining notes are on the crystal's structure and ground state.", "The gap in r²SCAN+rVV10 is typically 20 to 30% too narrow, by our tests."], "values": {"static_permittivity": 5.02, "electronic_permittivity": 2.41, "ionic_permittivity": 2.61, "refractive_index": 1.55, "principal_refractive_indices": [1.502, 1.553, 1.602], "birefringence": 0.101, "reflectance_below_the_gap": 0.047, "electronic_polarisability_Å3_per_formula_unit": 14.4, "static_permittivity_tensor": [[4.94, 0.29, 0.16], [0.29, 5.33, -0.62], [0.16, -0.62, 4.79]], "electronic_permittivity_tensor": [[2.41, 0.04, 0], [0.04, 2.41, -0.15], [0, -0.15, 2.42]], "born_charges_e": [{"site": "Na", "mean": 1.06, "tensor": [[1.11, -0.01, 0.03], [-0.04, 1.11, 0.06], [0.06, 0.12, 0.98]]}, {"site": "Mg", "mean": 2.19, "tensor": [[2.52, -0.06, 0.2], [0.04, 2.01, -0.07], [-0.16, -0.31, 2.03]]}, {"site": "H1", "mean": 0.72, "tensor": [[0.35, -0.02, 0.01], [0, 0.6, -0.48], [0, -0.48, 1.21]]}, {"site": "H2", "mean": 0.69, "tensor": [[0.51, 0.36, 0.01], [0.55, 1.25, 0.16], [-0.07, 0.01, 0.31]]}, {"site": "S", "mean": 2.22, "tensor": [[2.61, 0.03, -0.09], [-0.08, 1.8, -0.85], [0.06, -0.78, 2.26]]}, {"site": "O1", "mean": -1.28, "tensor": [[-0.99, -0.14, -0.01], [-0.31, -1.55, 0.09], [0.09, 0.25, -1.3]]}, {"site": "O2", "mean": -1.45, "tensor": [[-2.16, -0.37, -0.79], [0.11, -1.0, 0.11], [-0.49, -0.05, -1.18]]}, {"site": "O3", "mean": -1.48, "tensor": [[-1.76, 0.1, 0.87], [-0.27, -0.98, 0.37], [0.68, -0.05, -1.7]]}, {"site": "O4", "mean": -1.58, "tensor": [[-0.94, 0.1, -0.13], [0.02, -2.23, 0.57], [-0.25, 1.12, -1.58]]}], "infrared_active_frequencies_cm-1": [138, 164, 181, 198, 210, 234, 259, 282, 295, 323, 355, 459, 506, 521, 649, 760, 881, 891, 904, 916, 969, 1655, 3163, 3296], "permittivity_that_each_adds": [0.34, 0.16, 0.05, 0.02, 0.06, 0.29, 0.03, 0.3, 0.12, 0.31, 0.22, 0.03, 0.01, 0.03, 0.06, 0.05, 0.01, 0.2, 0.12, 0.11, 0.01, 0.01, 0.03, 0.04], "other_optical_frequencies_cm-1": [117, 127, 140, 158, 180, 185, 209, 248, 258, 278, 295, 377, 502, 505, 639, 736, 852, 856, 913, 933, 966, 1726, 3129, 3287], "highest_polar_longitudinal_frequency_cm-1": 3374}, "structure": {"cell": {"a": 5.164, "b": 5.786, "c": 7.448, "alpha": 103.07, "beta": 109.42, "gamma": 106.35}, "sites": [["Na", "2i", 0.1571, 0.4933, 0.8228], ["Mg", "1a", 0, 0, 0], ["H", "2i", 0.2295, 0.2624, 0.3961], ["H", "2i", 0.3562, 0.4585, 0.2999], ["S", "2i", 0.424, 0.0962, 0.7572], ["O", "2i", 0.1792, 0.307, 0.2719], ["O", "2i", 0.2333, 0.7986, 0.14], ["O", "2i", 0.3434, 0.185, 0.9359], ["O", "2i", 0.3553, 0.2723, 0.6376]], "relaxed_in": "r²SCAN+rVV10", "starting_structure": "a calculated one from the Materials Project"}, "ground_state": {"method": "r²SCAN+rVV10", "program": "dft", "energy_above_hull_meV_per_atom": 55, "magnetic_order": "none"}, "notes_on_the_results": {"notes": ["Light that passes straight through the layers has indices of 1.536 and 1.565, which differ by 0.029.", "For a field straight across the layers the static permittivity is 4.79. Of the 2.61 that the ions add to the mean permittivity, 0.34 comes from the vibration at 138 cm⁻¹ (kinetic energy 49% Na, 36% O and 13% S), 0.31 from that at 323 cm⁻¹ (65% Mg and 30% O) and 0.30 from that at 282 cm⁻¹ (55% O, 27% Na and 10% Mg). The polar vibrations' mean frequency, weighted by what each adds and taken over inverse squares, is 244 cm⁻¹.", "The lowest optical vibration's kinetic energy is 48% O, 28% S and 22% Na, and the highest one's 94% H.", "The structure's symmetry forbids piezoelectricity."], "on_the_method": {"known_error": "In our tests against measurements, in r²SCAN, electronic permittivities of main-group and closed-shell compounds were typically 4% too high (65 crystals), and static ones under 20 were 4% off (85, mostly measured at room temperature), but no tested crystal was molecular or hydrogen-bonded."}}, "run_times": {"this_property": ["r²SCAN+rVV10 finite-difference Γ-point phonons with their ground state (17 atoms, 60 k-points): 2.0 min on 16 vCPUs (AMD EPYC).", "r²SCAN DFPT permittivity and Born charges with their ground state (17 atoms, 60 k-points, further k-points of its own for the field's response): 10 s on 16 vCPUs (AMD EPYC).", "Together these used 34 vCPU-minutes."]}}